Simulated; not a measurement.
{"formula": "MnIr3", "space_group": "Pmm2", "property": "magnetocrystalline anisotropy and orbital moments", "method": {"name": "r²SCAN with spin–orbit coupling, in the projected form, by second variation, summed by tetrahedra", "program": "dft", "known_error": "On 20 ferromagnetic metals in our tests, given their measured structures and orders, it had the measured easy direction for 16 and the anisotropy constant within a factor of two for 10, but another order can reverse its sign. r²SCAN has no unique form for spins that can tilt. On 60 random magnets with small cells, in the DFT code but with smearing, older PAW data and coarser k-meshes, the spin–orbit part in its multicollinear form, which we trust less, differed from the projected form's by a median of 21%, and had the other sign for 6. In the projected form, second variation came within 10% of self-consistent runs for 56 of the 58 of those that had both."}, "notes": ["With so heavy an element, second variation can be a third off a self-consistent result.", "The anisotropy is for 0 K, and includes the dipolar energy. We haven't tested the orbital moments against measurements.", "An element's sites are numbered as they come in the structure.", "The remaining notes are on the crystal's structure and ground state.", "r²SCAN can give a metal moments that are too large, or that the real one lacks, and can choose the wrong order."], "caution": "The crystal's structure or ground state is in some doubt; see the notes after the results.", "structure": {"cell": {"a": 2.736, "b": 4.353, "c": 4.702}, "sites": [["Mn", "1a", 0, 0, 0], ["Ir", "1b", 0, 0.5, 0.3401], ["Ir", "1c", 0.5, 0, 0.5007], ["Ir", "1d", 0.5, 0.5, 0.8417]], "relaxed_in": "r²SCAN", "starting_structure": "a calculated one from the Alexandria database"}, "values": {"anisotropy_constant_MJ_per_m3": 8.49, "anisotropy_energy_meV_per_magnetic_atom": 3.0, "easy_axis": "c", "hard_axis": "a", "direction_is_clear_of_the_k_point_error": true, "orbital_moments_μB": {"spins along c": {"Mn": 0.07, "Ir1": 0.017}, "spins along b": {"Mn": 0.075, "Ir1": 0.014}}}, "ground_state": {"method": "r²SCAN", "program": "dft", "energy_above_hull_meV_per_atom": 37, "magnetic_order": "antiferromagnetic"}, "notes_on_the_results": {"notes": ["In the calculated order, spins are opposed in all of the Mn–Mn pairs at 2.74 Å. The real crystal's pattern can be another.", "Spin–orbit coupling is added to the collinear state by second variation. In r²SCAN the spin moments within atomic spheres are Mn ±3.58, Ir1 ±0.06 μB.", "The easiest direction is c. Spins along b cost 2.97 meV per magnetic atom more, and along a, the hardest, 3.11. The barrier between the first two is K = 8.49 MJ/m³, to within about 0.29 from the k-points and how they are summed.", "In meV per magnetic atom, the energy along b less that along c is made of +2.98 from spin–orbit coupling in second variation with smearing, −0.02 from removing the smearing and +0.00 from the dipolar fields between the atoms (without a sample's shape). Half the change in each element's spin–orbit energy is Mn −0.28, Ir +3.49. That splits what two elements cause together equally between them, and would add up to the first part if second order were exact.", "Orbital moments are means over a site's atoms, projected on orthogonalised (Löwdin) atomic orbitals, in second variation, and positive where parallel to the atom's spin.", "The dipolar part is summed over the spin density of the run without spin–orbit coupling. It leaves out each atom's field on itself, taking an atom to be all the points that lie nearest to it.", "In its projected form, r²SCAN sees the spin density only along the direction that is being tested, so a tilt of the spins away from that direction has no exchange field.", "The finest k-mesh has 3,600 points. The directions' energies are summed on it by tetrahedra, which have no smearing but converge more slowly with the k-mesh. The density, the spin and orbital moments and the elements' shares have a Gaussian smearing of 0.1 eV. The PAW data and the cutoff, of 627 eV, are the defaults of the DFT code.", "The remaining notes are on the crystal's structure and ground state.", "Another structure of this formula, one built by analogy with a form of FeIr₃, in space group I4/mmm, lies 21 meV per atom below the crystal."]}, "run_times": {"this_property": ["r²SCAN single point (8 atoms, 450 k-points, spin-polarised): 54 s on 4 vCPUs (Intel Xeon).", "NumPy and SciPy, dipolar sum over the spin density: 4 s on 4 vCPUs (Intel Xeon).", "r²SCAN single point with force-theorem magnetic anisotropy, continued from the converged state (8 atoms, 450 k-points, 3,600-point k-mesh for the non-self-consistent bands, spin-polarised): 9.9 min on 4 vCPUs (Intel Xeon).", "Together these used 43 vCPU-minutes."]}}